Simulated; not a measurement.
{"formula": "Na2ZnGe2Se6", "space_group": "I4/mcm", "property": "spin–orbit splittings at the band edges", "method": {"name": "r²SCAN with spin–orbit coupling", "program": "dft", "known_error": "In our tests on 11 semiconductors with no atom heavier than tellurium, r²SCAN's split-off energies were typically 5% under the measured ones (in Carrier and Wei, arXiv:cond-mat/0403409), while its gaps are usually too narrow, and its spin splittings have had only one test against measurement (Sakano et al., arXiv:1205.3005)."}, "notes": ["The bands, and so the gap, were made self-consistent with spin–orbit coupling, with no atom moved.", "The crystal has an inversion, which with time reversal keeps every level twofold, so no band's spins are split.", "Coordinates of k are in the reciprocal axes of the conventional cell.", "The remaining notes are on the crystal's structure and ground state.", "The gap in r²SCAN+rVV10 is typically 20 to 30% too narrow, by our tests."], "values": {"r²SCAN_gap_without_the_coupling_eV": 1.64, "r²SCAN_gap_with_the_coupling_eV": 1.62, "valence_top_at": "near k = (0.21, 0.21, 0)", "conduction_bottom_at": "zone-boundary point k = (0, 0, 1)", "valence_spin_splitting_meV": 0, "valence_spin_splitting_coefficient_α_eV_Å": 0, "conduction_spin_splitting_meV": 0, "conduction_spin_splitting_coefficient_α_eV_Å": 0}, "measured": ["Measured on Na2ZnGe2Se6 (tetragonal): band gap 2.36 eV."], "structure": {"cell": {"a": 7.745, "c": 18.72}, "sites": [["Na", "8f", 0, 0, 0.1163], ["Zn", "4b", 0, 0.5, 0.25], ["Ge", "8g", 0, 0.5, 0.0857], ["Se", "8h", 0.164, 0.664, 0], ["Se", "16l", 0.1691, 0.6691, 0.3379]], "relaxed_in": "r²SCAN+rVV10", "starting_structure": "a measured one from the Crystallography Open Database"}, "ground_state": {"method": "r²SCAN+rVV10", "program": "dft", "energy_above_hull_meV_per_atom": 8, "magnetic_order": "none"}, "notes_on_the_results": {"notes": ["Without the coupling, neither edge is a threefold level that lies clear of the other bands, so no split-off energy is given."]}, "run_times": {"this_property": ["r²SCAN single point, 2 runs (22 atoms): 15 s (3×3×3 k-mesh) and 26 s (75 k-points) on 4 vCPUs (AMD EPYC).", "r²SCAN single point with band energies, 2 runs (22 atoms, 3×3×3 k-mesh): 7 s (bands at 17 k-points) and 13 s (bands at 41 k-points) on 16 vCPUs (AMD EPYC).", "r²SCAN+SOC single point with band energies (22 atoms, 3×3×3 k-mesh, with a search for the band edges over many further k-points): 21 s on 16 vCPUs (AMD EPYC).", "Together these used 14 vCPU-minutes."]}}